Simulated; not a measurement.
{"formula": "LiI", "space_group": "Fm-3m", "property": "the elastic constants, and the bulk, shear and Young's moduli", "method": {"name": "small strains, starting from the crystal as relaxed in BLYP", "program": "our DFT code", "run_in": "BLYP", "as_run": ["Our DFT code strained the relaxed crystal, in BLYP."], "in_general": "The cell is strained slightly along each independent direction, its atoms are relaxed, and the elastic constants are read from the stresses, in the ground state's own method and magnetic order. The moduli are Hill's means for a dense polycrystal at 0 K. They say how a perfect crystal gives at first, and nothing of when it yields or breaks. Our DFT code, VASP or ABINIT gives the forces and stresses, and our own scripts fit the constants to them. Outside our DFT code they also relax the atoms, and they correct VASP's stress for its cutoff."}, "notes": ["Our DFT code strained the relaxed crystal, in BLYP."], "caution": "Some of these results are doubtful; see the notes after them.", "values": {"bulk_modulus_in_GPa": 17, "shear_modulus_in_GPa": 8, "Young's_modulus_in_GPa": 21}, "structure": {"cell": {"a": 6.177}, "sites": [["Li", "4a", 0, 0, 0], ["I", "4b", 0.5, 0.5, 0.5]], "relaxed_in": "BLYP", "starting_structure": "a measured one from the Crystallography Open Database"}, "notes_on_the_results": {"notes": ["Elastic constants in GPa (atoms relaxed under strains of about 1%): C₁₁ = 22.1, C₁₂ = 14.1, C₄₄ = 13.4.", "A polycrystal, by Hill's mean: bulk modulus 16.7 GPa, shear modulus 8.3 GPa, Young's modulus 21.3 GPa, Poisson's ratio 0.29. The crystal is so anisotropic that the mean is only a rough guide, since Reuss's and Voigt's bounds put the shear modulus between 6.9 and 9.6 GPa."]}, "run_times": {"this_calculation": ["Our DFT code, BLYP relaxation in a fixed cell for the elastic constants, 2 runs (2 atoms, 7×7×7 k-mesh, 1 step): 1 s each on 4 vCPUs (Intel Xeon)."]}}